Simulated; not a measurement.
{"formula": "Cs2NiAtO6", "space_group": "C2/m", "property": "electric field gradients and quadrupole couplings", "method": {"name": "r²SCAN+U (U = 2.4 eV on Ni)", "program": "our DFT code", "known_error": "In our tests on 74 crystals, none a known magnet or with a U, 83 quadrupole couplings lay typically 10% from the measured ones, but small ones can be far off, and in four salts with nearly degenerate d orbitals Fe's Mössbauer splittings were mostly 1.6 to 3 times too large."}, "notes": ["The gradients are for atoms at rest. Vzz is the tensor's principal value of largest size. A coupling is the size of eQVzz/h, for the isotope's tabulated quadrupole moment Q (Stone, IAEA, INDC(NDS)-0833, 2021). A site's number counts its element's sites in the structure's order.", "Spin–orbit coupling is left out, which can move the gradients at and beside At. In our tests it moved some heavy elements' by next to nothing, and Bi's in Bi₂Se₃ by over half.", "The gradient at Ni is less sure than the known error says. In our repeats of gradients over 0.3 × 10²¹ V/m² that passed our other checks, our DFT code's and VASP's sizes differed by over a quarter at 17 of 48 sites of Ni and 12 of 44 of Ir, against 4% of all others.", "We haven't compared a gradient at At with measurement, so the known error doesn't cover it.", "The gradients are those of the magnetic state, whose order, uneven filling of the orbitals or slight distortion can give a site a gradient or an asymmetry that the structure's symmetry forbids. Where it makes a site's atoms differ, the largest is given. An NQR line leaves out the hyperfine field of that order, which would split it.", "The remaining notes are on the crystal's structure and ground state.", "Nearly all the compounds of At from which the hull is built are copies of like elements' compounds, so a missing competing phase is likelier than usual.", "Spin–orbit coupling, left out unless a result names it, is strong in At. In our r²SCAN tests it raised four astatides' formation energies by 0.2 eV per At atom, lowered KAtF₄'s by as much, and narrowed the astatides' gaps by up to 0.9 eV.", "In our tests on oxides, the gap in r²SCAN with a U missed measured ones by 0.5 eV on average, and was about as often too wide as too narrow.", "r²SCAN+U can choose the wrong magnetic order, or give one to a crystal that really has none.", "With a U, an order of the d orbitals can distort a crystal far more than it really does."], "caution": "Some of these results are doubtful; see the notes after them.", "values": {"sites": {"Cs": {"Vzz_1e21_V_per_m2": 6.17, "asymmetry": 0.17, "isotope": "133Cs", "quadrupole_coupling_size_MHz": 0.512, "highest_NQR_line_MHz": 0.109}, "Ni": {"Vzz_1e21_V_per_m2": -4.09, "asymmetry": 0.81, "isotope": "61Ni", "quadrupole_coupling_size_MHz": 16.0, "highest_NQR_line_MHz": 8.86}, "At": {"Vzz_1e21_V_per_m2": -19.8, "asymmetry": 0.09}, "O1": {"Vzz_1e21_V_per_m2": 15.3, "asymmetry": 0.39, "Vzz_axis": "towards a neighbouring At", "isotope": "17O", "quadrupole_coupling_size_MHz": 9.48, "highest_NQR_line_MHz": 2.77}, "O2": {"Vzz_1e21_V_per_m2": -13.5, "asymmetry": 0.54, "Vzz_axis": "at 89° to its shortest bond (to Ni)", "isotope": "17O", "quadrupole_coupling_size_MHz": 8.38, "highest_NQR_line_MHz": 2.39}}}, "structure": {"cell": {"a": 11.314, "b": 6.443, "c": 5.332, "beta": 91.67}, "sites": [["Cs", "4i", 0.3285, 0, 0.8118], ["Ni", "2a", 0, 0, 0], ["At", "2c", 0, 0, 0.5], ["O", "4i", 0.143, 0, 0.2962], ["O", "8j", 0.0599, 0.1989, 0.7704]], "relaxed_in": "r²SCAN+U (U = 2.4 eV on Ni)", "starting_structure": "a guess, made by putting other elements into another crystal's structure, with its cell estimated from like compounds, by learned potentials and a fit to DFT's volumes"}, "ground_state": {"method": "r²SCAN+U", "program": "our DFT code", "energy_above_hull_meV_per_atom": 142, "magnetic_order": "antiferromagnetic"}, "notes_on_the_results": {"notes": ["By Löwdin's projections, O1's p orbital along the axis of Vzz holds 1.37 electrons, and the two across it 1.78 each on average; O2's p orbital along the axis of Vzz holds 1.86 electrons, and the two across it 1.53 each on average. These counts move charge from anions to cations, so they compare only between sites with like neighbours, and to about 0.03 electron. In our tests such counts followed large changes of a gradient, but not always those of about 10%.", "Where the asymmetry is near 1, Vzz's sign and axis say little.", "The remaining notes are on the crystal's structure and ground state.", "The crystal's relaxation began in space group P-3m1 with 10 atoms in the primitive cell, and didn't keep that symmetry.", "The electrons with a U may settle in several states, and this is the lowest that a search found in this cell."]}, "run_times": {"this_property": ["Our DFT code, r²SCAN+U single point with electric field gradients (20 atoms, 96 k-points, spin-polarised): 43 s on 16 vCPUs (Intel Xeon).", "Our DFT code, r²SCAN+U single point (20 atoms, 96 k-points, spin-polarised): 42 s on 16 vCPUs (Intel Xeon).", "Together these used 23 vCPU-minutes."]}}